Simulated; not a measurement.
{"formula": "Ca2Pt4Ge3", "space_group": "Cmce", "property": "relaxed structure and formation energy", "method": {"name": "r²SCAN", "program": "our DFT code", "known_error": "On alloys and other crystals with few anions or none in our tests, it missed measured formation enthalpies by 0.05 eV per atom and volumes by 1.5% on average. Its competing phases and elements may have used any of our builds. Put on one zero, their energies agreed within 0.13 meV per atom in nine of ten, but about one magnetic run in fifty ended in another state."}, "notes": ["A learned potential took the relaxation's first steps, and DFT finished it. No distortion of lower symmetry was looked for, except any that an order of spins or orbitals brings, so the crystal may be unstable against one.", "The values with spin–orbit coupling rest on a further run, with no atom moved. All the others leave it out. In our tests on six compounds, our DFT code and VASP differed by 0.01 eV per atom on average in the coupling's effect on the formation energy.", "The hull is built from a list of measured and predicted phases of these elements, in the same method. Most of those were relaxed by a learned potential and then loosely by DFT, which in a few left the potential's cell as it was.", "In our tests the cohesive energies of 22 transition metals missed by 0.4 eV per atom on average, and a compound carries its elements' errors in proportion.", "The states at the Fermi level are averaged over about 0.1 eV.", "A label such as Pt1 counts that element's sites, in the structure's order.", "The formation energy is relative to fcc Ca, fcc Pt and diamond Ge.", "Our list of phases has no other structure of this formula, so none was compared."], "structure": {"cell": {"a": 5.734, "b": 15.266, "c": 7.364}, "sites": [["Ca", "8f", 0, 0.1016, 0.4037], ["Pt", "8e", 0.25, 0.4318, 0.25], ["Pt", "8f", 0, 0.1796, 0.02], ["Ge", "4a", 0, 0, 0], ["Ge", "8e", 0.25, 0.2629, 0.25]], "relaxed_in": "r²SCAN", "before_relaxation": {"source": "a calculated one from the Alexandria database", "space_group": "Cmce", "cell": {"a": 5.778, "b": 15.381, "c": 7.444}, "sites": [["Ca", "8f", 0, 0.1017, 0.4037], ["Pt", "8e", 0.25, 0.4326, 0.25], ["Pt", "8f", 0, 0.1789, 0.0215], ["Ge", "4a", 0, 0, 0], ["Ge", "8e", 0.25, 0.2638, 0.25]]}}, "values": {"formation_energy_eV_per_atom": -0.828, "energy_above_hull_meV_per_atom": 49, "cohesive_energy_eV_per_atom": 5.11, "band_gap_eV": 0.0, "states_at_fermi_level_per_eV_per_atom": 0.44, "unenhanced_sommerfeld_coefficient_mJ_per_K2_per_mol_of_atoms": 1.03, "density_g_per_cm3": 11.11, "volume_Å3_per_atom": 17.91, "magnetic_order": "none", "formation_energy_with_spin_orbit_eV_per_atom": -0.8, "band_gap_with_spin_orbit_eV": 0.0, "states_at_fermi_level_with_spin_orbit_per_eV_per_atom": 0.43, "dimensions_of_bonding": 3, "is_polar": false, "nearest_neighbours_Å": {"Pt–Ge": 2.56, "Ca–Pt": 2.97}, "neighbours": {"Ca": "8 Pt at 2.97 to 3.45 Å, 7 Ge at 3.07 to 3.58 Å and 3 Ca (1 at 3.41 and 2 at 3.65 Å)", "Pt1": "3 Ge (2 at 2.56 and 1 at 2.58 Å), 4 Pt (2 at 2.87 and 2 at 2.98 Å) and 4 Ca (2 at 2.97 and 2 at 3.17 Å)", "Pt2": "5 Ge (2 at 2.56, 2 at 2.60 and 1 at 2.75 Å), 2 Pt at 2.98 Å and 4 Ca (1 at 3.07, 2 at 3.16 and 1 at 3.45 Å)", "Ge1": "6 Pt (4 at 2.56 and 2 at 2.75 Å) and 6 Ca (4 at 3.34 and 2 at 3.35 Å) [icosahedron]", "Ge2": "5 Pt (2 at 2.56, 1 at 2.58 and 2 at 2.60 Å), 2 Ge at 2.87 Å and 2 Ca at 3.07 Å [2 more Ca at 3.58 Å]"}, "lowest_mixture_of_other_formulas": [{"formula": "CaPt2Ge2", "space_group": "P2_1/c", "share_of_atoms": 0.833, "formation_energy_eV_per_atom": -0.848, "structure_is_from": "OQMD"}, {"formula": "CaPt2", "space_group": "Fd-3m", "share_of_atoms": 0.167, "formation_energy_eV_per_atom": -1.024, "structure_is_from": "the Materials Project"}], "energy_above_that_mixture_meV_per_atom": 49}, "notes_on_the_results": {"notes": ["The relaxed crystal is itself among the listed phases, one from Alexandria.", "No lower state came from starting with parallel spins."]}, "run_times": {"relaxation_and_ground_state": ["The learned potential PET-MAD, first guess at the structure, which DFT may not use (18 atoms): 12 s on 4 vCPUs (Intel Xeon).", "Our DFT code, r²SCAN single point, 5 runs (18 atoms): from 15 s (96 k-points, light settings) to 54 s (36 k-points, spin-polarised) on 4 vCPUs, summing to 2.6 min.", "Our DFT code, r²SCAN relaxation (18 atoms, 120 k-points, 4 steps): 3 s on one H100 GPU.", "Our DFT code, r²SCAN single point with band energies (18 atoms, 160 k-points, bands at 152 k-points): 3 s on one H100 GPU.", "Our DFT code, r²SCAN single point with density of states (18 atoms, 72 k-points, 576-point k-mesh for the density of states): 14 s on 16 vCPUs (AMD EPYC).", "Our DFT code, r²SCAN+SOC single point with density of states (18 atoms, 72 k-points, 576-point k-mesh for the density of states): 68 s on 16 vCPUs (AMD EPYC).", "Together these used 33 vCPU-minutes and 7 s of an H100."]}}